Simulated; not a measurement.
{"formula": "CrPd6Cu2", "space_group": "C2/m", "property": "magnetic ground state among collinear orders", "method": {"name": "r²SCAN", "program": "dft", "known_error": "On metals of V to Ni other than oxides and halides in our tests, it told rightly whether a magnet has a net moment or is an antiferromagnet in 82 of 96, made strong magnets' net moments 14% too large on average, and gave moments to 13 of 22 that have no magnetic order. Its competing phases and elements may have used any of our builds. Put on one zero, their energies agreed within 0.13 meV per atom in nine of ten, but about one magnetic run in fifty ended in another state."}, "notes": ["The moments are spins alone, and a site's is that within a sphere whose radius is about 0.4 of its atom's shortest bond.", "r²SCAN puts the magnetic metals Cr, Fe and Co too low in energy beside many of their compounds, so one that has been made can seem unstable, most of all where that element is among its competing phases.", "Plain r²SCAN's moments in the antiferromagnetic metals that we tested were about right where the measured ones are large, but 1 to 2 μB too high where those are about 2 μB or less. Plain r²SCAN also gives moments, small or large, to many metals that have no magnetic order."], "caution": "Some of these results are doubtful; see the notes after them.", "values": {"magnetic_order": "antiferromagnetic", "kind_of_order_is_decided_in_this_method": true, "net_moment_μB_per_formula_unit": 0.0, "site_moments_μB": {"Cr": [3.14, -3.14]}, "list_of_orders": [{"order": "spins opposed in none of the Cr–Cr pairs at 3.91 Å, all at 4.64 Å and all at 8.03 Å", "energy_meV_per_magnetic_atom": -22}, {"order": "the ground state's order (spins opposed in all of the Cr–Cr pairs at 3.91 Å, half at 4.64 Å and all at 8.03 Å)", "energy_meV_per_magnetic_atom": -19.5}, {"order": "spins opposed in all of the Cr–Cr pairs at 3.91 Å, half at 4.64 Å and none at 8.03 Å", "energy_meV_per_magnetic_atom": -15.7}, {"order": "spins opposed in none of the Cr–Cr pairs at 3.91 Å, all at 4.64 Å and none at 8.03 Å", "energy_meV_per_magnetic_atom": -10.4}, {"order": "parallel spins", "energy_meV_per_magnetic_atom": 0}]}, "structure": {"cell": {"a": 8.454, "b": 3.901, "c": 8.043, "beta": 106.46}, "sites": [["Cr", "2a", 0, 0, 0], ["Pd", "4i", 0.0014, 0, 0.3222], ["Pd", "4i", 0.333, 0, 0.444], ["Pd", "4i", 0.3357, 0, 0.1061], ["Cu", "4i", 0.328, 0, 0.774]], "relaxed_in": "r²SCAN", "starting_structure": "a calculated one from the Alexandria database"}, "ground_state": {"method": "r²SCAN", "program": "dft", "energy_above_hull_meV_per_atom": 24}, "notes_on_the_results": {"notes": ["By their coarse meshes of k-points, the list's energies can be several meV off.", "Spins are opposed in all of the Cr–Cr pairs at 3.90 Å and in half at 4.66 Å. The spins form alternating (1 1 −1) layers, 3.4 Å apart.", "This is the lowest state found from six collinear starts. The list's distances and energies, per Cr, are from rougher runs with fewer k-points, on the structure relaxed from parallel spins. With the two compared states relaxed and with the full k-points, this state lies 21 meV per Cr below parallel spins. The list leaves out further states, from +6.7 up.", "By our own fit to the orders' energies, the couplings compete. So a non-collinear order, which this search leaves out, may be lower."]}}